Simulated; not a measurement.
{"formula": "NaPb2InCl8", "space_group": "P2/m", "property": "Bader charges", "method": {"name": "r²SCAN+rVV10, with Bader's analysis of the density", "program": "our DFT code", "known_error": "In our tests on over 100 crystals, our DFT code's and VASP's mean charges of an element differed by 0.01 e in the median, and by about 0.3 e at most, in perchlorates, where our DFT code's match a calculation with all the electrons."}, "notes": ["A Bader charge is not an oxidation state: in a salt it's usually smaller, and in an alloy it also counts how the atoms share the space.", "Our own script averages the atoms' charges, and gives any maximum of the density on a bond between two like atoms of a non-metal or metalloid to those atoms.", "The values leave out spin–orbit coupling.", "The remaining notes are on the crystal's structure and ground state.", "Without spin–orbit coupling, the gap in r²SCAN+rVV10 of a halide of Tl or Pb is typically about 10% too narrow.", "With spin–orbit coupling a gap in r²SCAN+rVV10 is usually too narrow, so it needn't be nearer the real one than the gap without."], "values": {"mean_charges_e": {"Na": 0.89, "Pb": 1.35, "In": 1.76, "Cl": -0.67}, "mean_basin_volumes_Å3": {"Na": 9.6, "Pb": 24.2, "In": 13.7, "Cl": 33.0}}, "structure": {"cell": {"a": 6.276, "b": 8.246, "c": 6.565, "beta": 90.41}, "sites": [["Na", "1a", 0, 0, 0], ["Pb", "2l", 0.5, 0.2505, 0.5], ["In", "1b", 0, 0.5, 0], ["Cl", "2m", 0.2545, 0, 0.6574], ["Cl", "2n", 0.2128, 0.5, 0.6747], ["Cl", "4o", 0.2338, 0.2736, 0.1371]], "relaxed_in": "r²SCAN+rVV10", "starting_structure": "a calculated one from the Alexandria database"}, "ground_state": {"method": "r²SCAN+rVV10", "program": "our DFT code", "energy_above_hull_meV_per_atom": 55, "magnetic_order": "none"}, "run_times": {"this_property": ["Our DFT code, r²SCAN+rVV10 single point with Bader charges (12 atoms, 108 k-points): 16 s on 16 vCPUs (Intel Xeon)."]}}